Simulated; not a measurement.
{"formula": "YMg10Ag2", "space_group": "Fmmm", "property": "plasma frequency and Fermi velocity", "method": {"name": "r²SCAN", "program": "The DFT code and BoltzTraP2 26.3.1", "known_error": "In our tests on 28 metals, its plasma frequencies missed the measured ones by 13% in the median and were mostly too high, most of all in the magnets Fe and FeSn, at 1.7 and 2.6 times the measured."}, "notes": ["BoltzTraP2 interpolated the bands from 2385 irreducible k-points. The sums over the Fermi surface are at 300 K, without spin–orbit coupling. The plasma frequency is Drude's, unscreened. All electrons are taken to have one mean free path λ, which isn't calculated. Correlations that make electrons heavier are left out."], "values": {"plasma_frequency_eV": 4.74, "rms_fermi_velocity_1e5_m_per_s": 6.12, "resistivity_times_mean_free_path_1e-16_ohm_m2": 14.7, "lowest_plasma_frequency_eV": 4.49, "highest_plasma_frequency_eV": 4.99, "resistivity_times_mean_free_path_along_best_axis_1e-16_ohm_m2": 14.0, "resistivity_times_mean_free_path_along_worst_axis_1e-16_ohm_m2": 15.7}, "structure": {"cell": {"a": 5.731, "b": 14.164, "c": 14.131}, "sites": [["Y", "4a", 0, 0, 0], ["Mg", "8d", 0.25, 0, 0.25], ["Mg", "16m", 0, 0.11, 0.3975], ["Mg", "16m", 0, 0.1793, 0.1667], ["Ag", "8e", 0.25, 0.25, 0]], "relaxed_in": "r²SCAN", "starting_structure": "a calculated one from the Alexandria database"}, "ground_state": {"method": "r²SCAN", "program": "dft", "energy_above_hull_meV_per_atom": 19, "magnetic_order": "none"}, "notes_on_the_results": {"notes": ["The plasma frequency is 4.99 eV along a, 4.73 along c and 4.49 along b, with a root mean square of 4.74. On their own k-mesh, these sums have 0.51 states per eV and atom at the Fermi level.", "The resistivity times λ is 14.0 × 10⁻¹⁶ Ω m² along c, 14.5 along a and 15.7 along b, with a harmonic mean of 14.7."]}, "run_times": {"this_property": ["r²SCAN single point with band energies, 10 runs (13 atoms, 160 k-points): from 7 s (bands at 57 k-points) to 40 s (bands at 1,192 k-points) on 16 vCPUs (AMD EPYC), summing to 3.9 min.", "BoltzTraP2, band interpolation and Boltzmann transport, 5 runs (13 atoms, 9 bands): from 6 s (57 irreducible k-points) to 47 s (2,385 irreducible k-points) on 4 vCPUs (AMD EPYC), summing to 82 s.", "Together these used 68 vCPU-minutes."]}}